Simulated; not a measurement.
{"formula": "SrAl2O4", "space_group": "P2_1", "property": "point defect", "of": {"defect": "interstitial O"}, "method": {"name": "HSE06 supercell at one k-point, with the atoms held where r²SCAN left them after a search in PBEsol, and corrected for its size", "program": "VASP 6.6.1, with our DFT code for the band gap and the permittivities, and pydefect 0.10.1 for the correction", "known_error": "This sort of defect wasn't checked systematically, but donors' levels deeper than 0.1 eV were 0.3 eV from measured ones on average, and anion vacancies' 0.5 eV."}, "notes": ["Charges from +2 to −2 were calculated, in a supercell of 56 atoms whose images lie 9.6 Å apart. There, at one mean-value k-point, away from Γ, VASP relaxed 16 defect structures with PBEsol, and then, with r²SCAN, the best at each charge that the defect held. A relaxation stops, often at its first step in the second functional, once it is predicted to gain under 4 meV more in the first or 8 meV in the second, and that gain is counted. One that runs out of steps may have up to 50 meV left. The size correction (after Kumagai and Oba) uses a static permittivity of 7.1 to 10.6 by axis.", "Each charge's spin was chosen in PBEsol, at a k-point that splits degenerate levels, so a higher one may be the true one. Only its likeliest places were calculated, so a lower one may have been missed. Only the nearest neighbours are listed, so longer bonds may be left out.", "The remaining notes are on the crystal's structure and ground state.", "The gap in r²SCAN is typically 20 to 30% too narrow, by our tests."], "caution": "Some of these results are doubtful; see the notes after them.", "structure": {"cell": {"a": 5.164, "b": 8.808, "c": 8.445, "beta": 93.5}, "sites": [["Sr", "2a", 0.199, 0, 0.0303], ["Sr", "2a", 0.2516, 0.9929, 0.4898], ["Al", "2a", 0.2, 0.323, 0.32], ["Al", "2a", 0.2222, 0.3247, 0.7082], ["Al", "2a", 0.2713, 0.6547, 0.2], ["Al", "2a", 0.2883, 0.662, 0.8099], ["O", "2a", 0.0623, 0.1985, 0.8287], ["O", "2a", 0.0979, 0.8276, 0.7941], ["O", "2a", 0.1016, 0.5093, 0.7322], ["O", "2a", 0.1181, 0.275, 0.5131], ["O", "2a", 0.3439, 0.5027, 0.3282], ["O", "2a", 0.3541, 0.6064, 0.0082], ["O", "2a", 0.4083, 0.1769, 0.2687], ["O", "2a", 0.4369, 0.8218, 0.2639]], "relaxed_in": "r²SCAN", "starting_structure": "a measured one from the Crystallography Open Database"}, "values": {"host_band_gap_eV": 5.95, "stable_charges": [1, 0, -1, -2], "transition_levels": [{"charges": "+1/0", "above_valence_band_eV": 0.49, "below_conduction_band_eV": 5.46}, {"charges": "0/-1", "above_valence_band_eV": 2.92, "below_conduction_band_eV": 3.03}, {"charges": "-1/-2", "above_valence_band_eV": 2.93, "below_conduction_band_eV": 3.02}]}, "ground_state": {"method": "r²SCAN", "program": "our DFT code", "energy_above_hull_meV_per_atom": 0, "magnetic_order": "none"}, "notes_on_the_results": {"notes": ["VASP then ran HSE06 on five of the defect's structures and on the perfect cell, with the atoms held. Those are the states that were stable in r²SCAN or might become so, and the hybrid hasn't tested any other charge. The valence-band top is the perfect cell's highest level, moved by r²SCAN's step from its k-point to the true top, and the gap of 6.0 eV is HSE06's by our DFT code.", "As the Fermi level rises through the gap, the defect's charge goes from +1 to 0, then −1, then −2. (+1/0) lies 0.49 eV above the valence-band top and 5.46 eV below the conduction-band bottom. (0/−1) lies 2.92 eV above the valence-band top and 3.03 eV below the conduction-band bottom. (−1/−2) lies 2.93 eV above the valence-band top and 3.02 eV below the conduction-band bottom.", "Counting from the valence-band top, the study from r²SCAN's energies, in the same gap, has (+1/0) at 0.70 eV; (0/−1) at 2.73 eV; (−1/−2) at 3.03 eV.", "At a charge of −2, it has 2 Al at 1.84 Å and 2 Sr at 2.36 to 2.44 Å. At a charge of −1, with one unpaired electron and 64% of the atoms' spin on one O, it has 2 Al at 1.97 Å, 2 O at 2.22 to 2.33 Å and 2 Sr at 2.45 to 2.56 Å. At a charge of 0, it has 1 O at 1.56 Å and 1 Al at 1.90 Å. At a charge of +1, with one unpaired electron and 64% of the atoms' spin on one O, it has 1 O at 1.49 Å.", "At a charge of +1, HSE06 leaves a force of 1.8 eV/Å, net of any in the perfect cell, on an atom, so that state might gain up to some tenths of an eV by relaxing.", "The charge −1 is stable by only 0.01 eV, which is within this method's error, so it may not be stable at all. In the study in r²SCAN, the last hole at a charge of +1 is bound hardly more deeply, if at all, than one that traps itself in the perfect crystal, which gains 1.03 eV with its self-interaction avoided. So it may belong or pass to the host, and that charge may not be stable. HSE06 often makes so wide a gap too narrow, by a few tenths of an eV or, in the widest, by over 2 eV, so levels may lie further from one edge or both than is given, and one just inside the true gap may be missed."]}, "run_times": {"this_property": ["Our DFT code, r²SCAN single point (28 atoms, 24 k-points): 19 s on 4 vCPUs (AMD EPYC).", "Our DFT code, HSE06 single point with band energies (28 atoms, 16 k-points, bands at 1 k-point): 72 s on 16 vCPUs (AMD EPYC).", "Our DFT code, r²SCAN single point with band energies (28 atoms, 54 k-points, bands at 4 k-points): 8 s on 16 vCPUs (AMD EPYC).", "Our DFT code, r²SCAN DFPT Γ-point phonons, permittivity and Born charges with their ground state (28 atoms, 24 k-points, further k-points of its own for the field's response): 69 s on 16 vCPUs (AMD EPYC).", "pydefect, finite-size charge corrections, 19 runs: 1 to 3 s each on 4 vCPUs (AMD EPYC), summing to 48 s.", "Its runs, timed or not, include those on the perfect crystal, and the semilocal search for the defect's structures."]}}